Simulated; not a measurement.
{"property": "capture of carriers at a defect's level", "host": "wurtzite AlN", "formula": "AlN", "space_group": "P6_3mc", "defect": "an interstitial O", "symbol": "O_i", "level": "(+1/0)", "series": ["Capture at the levels of O_i in wurtzite AlN", "Capture at the (+1/0) level of O_i in wurtzite AlN, alone and with a neighbouring defect", "Capture at the (+1/0) level of interstitials in wurtzite AlN", "Capture at the (+1/0) level of interstitial O, in several hosts"], "method": "Every value is calculated by DFT, and not measured, in our plane-wave PAW DFT code. Each is under its method's name: the screened hybrid HSE06; DD-r²SCAN, which is r²SCAN with a share of 1/ε∞ = 0.236 of unscreened exact exchange; the middle-range hybrid HISS; or plain r²SCAN, whose gap is too narrow. The cell has 160 sites, on r²SCAN's lattice, with one mean-value k-point and smooth cutoffs centred on 510 eV (HSE06 and HISS) and 540 eV (DD-r²SCAN and r²SCAN). Each charge's start came from a search of many sites, shapes and spins in r²SCAN and HSE06. HSE06 relaxed those starts. To find two states that a downhill path joins, one charge's structure is then given the other charge and relaxed. Each method relaxed both states at those spins, and followed each along the line through the minima, with closed shells kept unpolarised. Lower electronic states were searched for at both minima's structures, and not at the other points. The points take a looser SCF tolerance than the default, which moved a test's energy by under 0.2 meV. Where the carrier leaves its orbital on the defect, the difference of the two curves is extended as a straight line. Levels have Kumagai and Oba's correction (Phys. Rev. B 89, 195205), and count from that method's own band edges. The ions beyond the cell are added, as a second vibration that a point charge displaces, to the relaxation energies, Huang–Rhys factors, light, barriers and cross-sections. Cross-sections follow Alkauskas, Yan and Van de Walle (Phys. Rev. B 90, 075202), on each method's anharmonic curves. All take HSE06's electron–phonon coupling with the bands within 26 meV of the edge, uncorrected for the cell's charge, and a point charge's Sommerfeld factor at HSE06's harmonic mean mass. That analysis is by our own code. There is no spin–orbit coupling, dispersion term, vibrational entropy or narrowing of the gap by vibrations.", "lab_check": {"result": "This kind missed most of the marks that were set before it was compared with measurements. Only its levels passed. The figures are HSE06's, mostly for Si, Ge and GaN, and no gate oxide or silicon nitride was checked.", "levels": "Passed in HSE06 and DD-r²SCAN, and missed in the other two. 55 of 57 were found, and missed by 0.13 eV on average (10% of the gap), and by up to 0.67. DD-r²SCAN's missed by 0.13, HISS's by 0.18 and r²SCAN's by 0.28. Differences within a host missed by 0.14 eV, which is 90% of their mean size, though those over 0.2 eV had the right sign in 93% of pairs. The only three in oxides (Ga₂O₃ and ZnO) were all about 0.4 eV too shallow (34 to 71% of their depth). HSE06's gaps of GaN and AlN are 8% too narrow, and the other hybrids' 5 to 16% too wide. Oxides' gaps may be further off.", "relaxation_energies": "Missed. 20 were too large by 0.17 eV on average (53% of the measured mean), as an offset and not a factor, and the other hybrids' were larger still. In GaN about 0.07 eV of that comes from how the measured ones are defined. Changes within a host were good to 28%, and those over 0.1 eV had the right sign in 96% of pairs. Ten phonon energies were 37% too low, largely as they leave out the ions beyond the cell.", "light": "Missed. All 16 energies were too low, by 0.45 eV on average (17%; DD-r²SCAN's missed by 12% and HISS's by 11%) and by up to 1.3 in ZnO, though changes over 0.2 eV within a host all had the right sign. Ten widths in GaN were within 11% on average, but their order was unreliable.", "cross_sections": "Missed badly. 30 of 44 got a value. The 16 that release under three times their relaxation energy were off by a median factor of 10, and by up to 10⁵. The other 14 were off by a median factor of about 6,000, and by up to 10¹⁰ or more, nearly all too low, as were all 7 at attractive centres.", "barriers": "Missed. The cross-sections' own had a value for only 11, which missed by 0.02 eV on average, or as much as their size. Of the 16 classical barriers on the curves, 8 were under 0.1 eV, and the rest were 0.12 to 2.3 eV. So a high barrier or a small cross-section here doesn't show that the real capture is slow."}, "known_error": "A random sample, of 69 levels of 25 defects, was repeated in HSE06 in a cell about twice as large, at one k-point. In gaps over 2 eV the levels moved by 0.3% of the gap on average, the relaxation energies by 1.5% of their mean and the barriers by 5% of theirs. In narrower gaps those were 1.3%, 7% and 27%, the last mostly in a few cases. Cross-sections typically moved under twofold, but at worst by over 10⁵ (in Ge). By the later, fuller set of those repeats, about one in nine distances between the minima, and one in seven Huang–Rhys factors, moved by 10% or more. Searching 26 crossings in all coordinates changed their barriers by about 20% of their mean, and lowered 5 by over 0.1 eV. In a small cell, VASP's HSE06 repeated 172 sums of the two relaxation energies to 0.3% of their mean in the wider gaps, and to 0.5% in the narrower. In one more it ended in another electronic state, and was 55% higher. A barrier that rests on an extended curve is rough. Searching 47 defects again, with three times the random moves, found a state that was over 0.1 eV lower at 5 of their 154 stable charges (3%), all in oxides.", "definitions": "Q is the mass-weighted distance along the straight line from the higher charge's minimum (x = 0) to the lower's (x = 1). A charge's relaxation energy is its energy at the other's structure above its own minimum. Its phonon energy is from the cell's curvature along Q about that minimum, and its Huang–Rhys factor counts the phonons in its relaxation. A barrier on the curves is the least classical energy at which the two states meet, with the carrier at its band's edge. Tunnelling or a crossing off the line can make a real activation energy far lower, and a repulsive centre's field adds to it. Marcus's is (released − λ)²/4λ, for the mean relaxation energy λ, where the two are within twofold. A capture is inverted if it releases more than the final charge's relaxation energy. Light's energies are vertical ones, between the level and that band's edge. They're given where they lie in the gap and both charges keep the carrier on the defect, and don't show that it glows. A width is at half height, for a Gaussian. It takes one vibration along the line for all those in the cell, and so is narrower than they would give wherever soft and stiff ones both take part. A cross-section is for direct capture by many phonons alone, into one final structure, and is the coefficient over √(3kT/m), with the density-of-states mass. It leaves out capture through excited or hydrogen-like states, other vibrations, Auger capture and light, so a real one can be far larger. The carrier is taken to be in its band, though many oxides trap holes by themselves. A host's atom between the sites, with an empty site beside it, has sometimes just swung aside by about 1 Å, with its bonds whole. A small v is a vacancy.", "notes_with_values_in_HSE06_unless_they_name_another_method": ["Some of these results are doubtful; see the notes after them."], "band_gap_eV": {"HSE06": 5.59, "DD-r²SCAN": 6.65, "HISS": 6.62, "r²SCAN": 4.91}, "level_above_valence_band_eV": {"HSE06": 1.08, "DD-r²SCAN": 1.61, "HISS": 1.54, "r²SCAN": 0.54}, "distance_between_the_minima_u½Å": {"HSE06": 2.72, "DD-r²SCAN": 2.72, "HISS": 2.69, "r²SCAN": 2.74}, "longest_move_of_an_atom_Å": {"HSE06": 0.4, "DD-r²SCAN": 0.4, "HISS": 0.4, "r²SCAN": 0.4}, "part_of_each_relaxation_energy_from_ions_beyond_the_cell_eV": 0.2, "states": [{"charge": 1, "net_spin_μB": 1, "structure_in_HSE06": "One O lies 0.74 Å from a 4-fold site of N, with 1 N at 1.35 Å and 2 Al at 1.84 to 1.85 Å. Of the host's other atoms, these have drawn apart: Al–N from 1.90 to 2.67 Å and N–Al from 1.89 to 2.59 Å.", "relaxation_is_a_rough_one_from_an_extended_curve_in": "HSE06 and r²SCAN", "relaxation_energy_eV": {"HSE06": 1.45, "DD-r²SCAN": 1.55, "HISS": 1.66, "r²SCAN": 1.17}, "phonon_energy_meV": {"HSE06": 40, "DD-r²SCAN": 42, "HISS": 43, "r²SCAN": 38}, "Huang_Rhys_factor": {"HSE06": 33.0, "DD-r²SCAN": 34.0, "HISS": 36.0, "r²SCAN": 27.0}}, {"charge": 0, "net_spin_μB": 0, "structure_in_HSE06": "One O lies 0.93 Å from a 4-fold site of N, with 1 N at 1.44 Å and 2 Al at 1.74 to 1.83 Å. Of the host's other atoms, these have drawn apart: Al–N from 1.90 to 2.88 Å.", "relaxation_energy_eV": {"HSE06": 1.34, "DD-r²SCAN": 1.39, "HISS": 1.4, "r²SCAN": 1.28}, "phonon_energy_meV": {"HSE06": 52, "DD-r²SCAN": 53, "HISS": 53, "r²SCAN": 50}, "Huang_Rhys_factor": {"HSE06": 24.0, "DD-r²SCAN": 24.0, "HISS": 24.0, "r²SCAN": 23.0}}], "electron_capture": {"reaction": "O_i(+1) + e⁻ → O_i(0)", "centre": "attractive", "energy_released_eV": {"HSE06": 4.51, "DD-r²SCAN": 5.04, "HISS": 5.07, "r²SCAN": 4.36}, "barrier_on_the_curves_eV": {"HSE06": "not found, as the level stops moving", "DD-r²SCAN": "not found, as the level stops moving", "HISS": "not found, as the level stops moving", "r²SCAN": "not found, as the level stops moving"}, "Marcus's_barrier_eV": {"HSE06": 1.75, "DD-r²SCAN": 2.17, "HISS": 2.05, "r²SCAN": 2.01}, "emitted_light_eV": {"HSE06": 3.18, "DD-r²SCAN": 3.65, "HISS": 3.67, "r²SCAN": 3.08}, "its_width_at_0_K_eV": {"HSE06": 0.47, "DD-r²SCAN": 0.48, "HISS": 0.48, "r²SCAN": 0.46}, "absorbed_light_that_frees_the_carrier_eV": {"DD-r²SCAN": 6.59}, "no_cross_section": "The curves give none."}, "hole_capture": {"reaction": "O_i(0) + h⁺ → O_i(+1)", "centre": "neutral", "energy_released_eV": {"HSE06": 1.08, "DD-r²SCAN": 1.61, "HISS": 1.54, "r²SCAN": 0.54}, "barrier_rests_on_an_extended_curve_in": "HSE06", "barrier_on_the_curves_eV": {"HSE06": 0.03, "DD-r²SCAN": 0.0, "HISS": 0.0}, "Marcus's_barrier_eV": {"HSE06": 0.02, "DD-r²SCAN": 0.0, "HISS": 0.0, "r²SCAN": 0.09}, "emitted_light_eV": {"DD-r²SCAN": 0.05}, "absorbed_light_that_frees_the_carrier_eV": {"HSE06": 2.42, "DD-r²SCAN": 2.99, "HISS": 2.94, "r²SCAN": 1.82}, "direct_multiphonon_cross_section_at_300_K_cm²": {"HSE06": 5.3e-16, "DD-r²SCAN": 1.5e-15, "HISS": 1.2e-15, "r²SCAN": 2.1e-17}, "its_range_among_the_hybrids_in_decades": 0.5, "in_HSE06": {"coupling_eV_per_u½Å": 0.0089, "coupling_taken_at": "O_i(+1)", "Sommerfeld_factor_at_300_K": 1.0, "coefficient_at_300_K_cm³_per_s": 4.9e-09, "cross_section_cm²": {"150 K": 7.1e-16, "450 K": 4.5e-16}, "its_activation_energy_near_300_K_eV": -0.01}}, "agreement_between_methods": {"the_level_lies": {"in the gap's lower half": "HSE06, DD-r²SCAN, HISS and r²SCAN"}, "the_electron's_capture_is": {"inverted": "HSE06, DD-r²SCAN, HISS and r²SCAN"}, "the_hole's_capture_is": {"not inverted": "HSE06, HISS and r²SCAN", "inverted": "DD-r²SCAN"}, "range_of_λ_among_the_hybrids_as_percent_of_its_mean": 10}, "atoms_in_HSE06": {"orbital_that_takes_the_carrier": "By Löwdin's projections at x = 0.5 and one k-point, which can make like atoms differ, it has 59% on N1 (mostly p), 13% on O1 (mostly p) and 6% on N4 (mostly p), and 2% on the half of the atoms that is furthest from the defect.", "bonds_and_near_distances_that_change_most_Å_from_+1_to_0": ["N1–Al1 2.592 → 2.001", "Al2–O1 1.849 → 1.737", "N1–O1 1.350 → 1.441", "N2–Al1 1.835 → 1.893", "N3–Al1 1.836 → 1.893", "Al3–N4 1.921 → 1.869"], "columns": "atom | place at x = 0, in Å from the defect's middle | move to x = 1, in Å | moments at x = 0 and 1, in μB | Bader charges likewise", "nearest_atoms": ["O1 | 0.00 0.00 0.00 | -0.03 0.02 -0.23 | 0.14 0.00 | -1.08 -1.16", "N1 | 0.93 -0.54 0.81 | -0.30 0.18 0.18 | 0.61 0.00 | -0.81 -1.46", "Al1 | -1.30 0.75 1.07 | 0.20 -0.12 0.05 | 0.01 0.00 | 2.49 2.51", "Al2 | 0.41 -0.24 -1.79 | 0.02 -0.01 -0.09 | 0.02 0.00 | 2.50 2.50", "N2 | -2.69 -0.28 0.46 | 0.05 0.00 0.03 | 0.00 0.00 | -2.48 -2.47", "N3 | -1.11 2.48 0.46 | 0.03 -0.05 0.03 | 0.00 0.00 | -2.48 -2.47", "N4 | -1.05 0.60 2.91 | -0.06 0.03 0.11 | 0.01 0.00 | -2.47 -2.48", "Al3 | -1.06 2.41 3.56 | -0.01 0.01 0.03 | 0.00 0.00 | 2.48 2.48"]}, "curves_in_HSE06": {"columns": "x | Q in u½Å | the cell's energy in eV above its own minimum, of O_i(+1) | of O_i(0). Brackets mark a point that the curve leaves out, as one charge's electrons are changing their state there or before it, and a dash one that wasn't obtained.", "points": ["-1.24 | -3.37 | 2.597 | (4.432)", "-0.92 | -2.52 | 1.410 | 3.221", "-0.62 | -1.70 | 0.618 | 2.346", "-0.32 | -0.88 | 0.158 | 1.691", "0.00 | 0.00 | 0.000 | 1.136", "0.25 | 0.68 | 0.085 | 0.754", "0.50 | 1.36 | 0.327 | 0.401", "0.75 | 2.04 | 0.708 | 0.120", "1.00 | 2.72 | (1.191) | 0.000", "1.28 | 3.49 | (1.604) | 0.231", "1.44 | 3.92 | – | 0.640", "1.62 | 4.40 | – | 1.454", "1.78 | 4.84 | – | 2.667"]}, "host_crystal": {"primitive_cell_Å": ["3.1071 0.0000 0.0000", "-1.5536 2.6908 0.0000", "0.0000 0.0000 4.9789"], "supercell_matrix": [[-4, 0, 0], [1, -2, 2], [2, 5, 0]], "nearest_image_Å": 12.4, "means_over_directions_in_r²SCAN": {"optical_permittivity": 4.24, "static_permittivity": 8.23, "mean_longitudinal_optical_phonon_meV": 113}, "masses_of_one_band_and_valley_in_HSE06": {"electron": {"density_of_states": 0.3, "harmonic_mean": 0.3}, "hole": {"density_of_states": 1.6, "harmonic_mean": 0.64}}}, "notes_on_the_results": {"notes_with_values_in_HSE06_unless_they_name_another_method": ["The search for starts, in HSE06 or r²SCAN, met a state well under its own lowest O_i(+1), at this charge or another, in which the host had rearranged further or another defect had formed. That state wasn't taken as a start.", "In HSE06, DD-r²SCAN, HISS and r²SCAN the level stops moving along the line before it reaches the conduction band. An excited state, which an extended curve may follow, or other motions could still take it there, so this doesn't show that electrons are captured slowly."]}, "run_times": ["HSE06 relaxation and search for lower electronic states in our DFT code, 3 runs (161 atoms): 15 to 25 s each on one H100.", "HSE06 in our DFT code: both charges' relaxations, the points of both curves, and the searches for lower electronic states (161 atoms): 110 s on one H100.", "HSE06 relaxation of the perfect supercell, and band edges in the primitive cell, in our DFT code (160 atoms): 10 s on one H200.", "HSE06 electron–phonon couplings with the band edges in our DFT code (161 atoms): 92 s on one H100.", "DD-r²SCAN in our DFT code: both charges' relaxations, the points of both curves, and the searches for lower electronic states (161 atoms): 142 s on one H100.", "DD-r²SCAN relaxation of the perfect supercell, and band edges in the primitive cell, in our DFT code (160 atoms): 15 s on one H200.", "HISS in our DFT code: both charges' relaxations, the points of both curves, and the searches for lower electronic states (161 atoms): 152 s on one H100.", "HISS relaxation of the perfect supercell, and band edges in the primitive cell, in our DFT code (160 atoms): 26 s on one H200.", "r²SCAN in our DFT code: both charges' relaxations, the points of both curves, and the searches for lower electronic states (161 atoms): 466 s on 32 vCPUs (AMD EPYC 9755).", "r²SCAN relaxation of the perfect supercell, and band edges in the primitive cell, in our DFT code (160 atoms): 20 s on one H200."]}